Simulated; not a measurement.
{"formula": "Sr3Co2O7", "space_group": "I4/mmm", "property": "optical response and colour of a metal", "method": {"name": "r²SCAN+U (U = 2.3 eV on Co)", "program": "dft", "known_error": "In our tests on 21 metals, its reflectance near 633 nm missed the measured one by 4 percentage points in the median, but by 19 to 28 in copper, TiN and AuAl₂, and in an earlier test by 38 in VN."}, "notes": ["The spectrum is that of independent particles, without local fields or spin–orbit coupling. The free electrons' damping isn't calculated, but taken as 0.1 eV. The transitions between bands are smeared by 0.1 eV, and their lifetimes, which would smooth peaks and dips, are left out.", "A reflectance is a flat surface's at normal incidence, and the colour is that of its mirror reflection in daylight. They and ε are means over polarisations. The film is free-standing and has that mean ε, and the sunlight is AM1.5G. The sphere is far smaller than the wavelength, and a value for a range is a mean over photon energy.", "These are the figures of the magnetic order that is given, and can change much with that order. The plasma energy and colour can be far off if the moments are false.", "The lowest plasmon is taken as the first energy at which ε₁ rises through zero with an ε₂ under 2, or under 5 if that zero is sharp. The strongest peak of energy loss can lie far higher.", "The remaining notes are on the crystal's structure and ground state.", "r²SCAN+U can choose the wrong magnetic order, or give one to a crystal that really has none."], "caution": "The crystal's structure or ground state is in some doubt; see the notes after the results.", "values": {"unscreened_plasma_energy_of_free_electrons_eV": 2.33, "least_unscreened_plasma_energy_over_polarisations_eV": 0.56, "polarisation_of_plasmon_and_onset": "across c", "lowest_plasmon_eV": 3.34, "interband_onset_eV": null, "width_of_clear_window_above_plasmon_eV": 0.0, "reflectance_percent": {"450 nm": 31, "550 nm": 37, "633 nm": 49, "650 nm": 49}, "permittivity_at_633_nm": {"ε1": -1.6, "ε2": 11}, "interband_ε2": {"0.5 eV": 6.4, "0.75 eV": 8.5, "1 eV": 6.1, "1.25 eV": 8.2, "1.5 eV": 8.2, "2 eV": 9.6, "3 eV": 3.1, "5 eV": 1.2}, "plasmonic_quality_−ε1/ε2_at_633_nm": 0.15, "colour_CIELAB": {"L*": 69, "a*": 5, "b*": 10, "C*": 11}, "sunlight_absorbed_by_an_opaque_piece_percent": 62, "daylight_through_a_10_nm_film_percent": 50, "width_of_hyperbolic_range_eV": 0.21, "absorption_of_a_small_sphere_in_water_um2_per_um3": {"400 to 700 nm": 36, "700 to 1350 nm": 9.0}, "mean_interband_ε2_from_800_to_2500_nm": 7.6}, "structure": {"cell": {"a": 3.883, "c": 19.667}, "sites": [["Sr", "2a", 0, 0, 0], ["Sr", "4e", 0, 0, 0.18], ["Co", "4e", 0, 0, 0.4031], ["O", "2b", 0, 0, 0.5], ["O", "4e", 0, 0, 0.3081], ["O", "8g", 0, 0.5, 0.0947]], "relaxed_in": "r²SCAN+U (U = 2.3 eV on Co)", "starting_structure": "a calculated one from the Alexandria database"}, "ground_state": {"method": "r²SCAN+U", "program": "dft", "energy_above_hull_meV_per_atom": 45, "magnetic_order": "ferromagnetic", "kind_of_order_is_decided_in_this_method": false}, "notes_on_the_results": {"notes": ["The free electrons' plasma energy is 2.33 eV (2.8 across c and 0.6 along c). The plasmon is given for light polarised across c, where the crystal conducts best. That polarisation's ε₁ first rises through zero at 1.00 eV, but with an ε₂ of 7.5 that is too damped to count as a plasmon. The lowest zero that is sharp, or has little loss, is the plasmon at 3.34 eV. By axis, the lowest plasmons are: 3.34 eV (a zero at 1.00 eV is too damped) across c and 5.20 eV (a zero at 3.11 eV is too damped) along c.", "Up to 8 eV, the mean ε₂ of the transitions between bands has 6 peaks, of which the lowest in energy and the most prominent are 9.4 at 0.7 eV, 15 at 1.8 eV, 2.4 at 4.7 eV and 2.3 at 5.4 eV. For light polarised across c, the ε₂ of the transitions between bands is already over 1 at 0.3 eV, the lowest energy that is looked at, so no onset is given. But it falls under 1 higher up. Counting only energies below 5 eV, it stays there longest from 3.96 eV, and that stretch ends at 5.12 eV. It is over 1 at the plasmon, so no clear window, in which it would stay under 1, opens there.", "At 633 nm, by axis, ε is −2.8 + 7.2i across c and 0.99 + 18i along c. Depending on the polarisation, it reflects 47% across c and 51% along c, a contrast of 4 points.", "Between 0.5 and 5 eV, a small sphere of it in water absorbs with its most prominent peak at 2.96 eV, where its cross-section for each volume is 54 μm² per μm³ and ε is −0.68 + 3.5i. The sphere's plasmon needs ε₁ near −3.5 and a small ε₂.", "From 0.3 eV, the lowest energy that is looked at, to 0.51 eV the crystal is hyperbolic: ε₁ is negative for one polarisation and positive for another, and in both larger in size than ε₂. The loss matters least at 0.32 eV, where ε is −56 + 24i across c and 16 + 7.0i along c. Its upper end is set by the negative ε₁, and just beyond it ε is −11 + 12i across c.", "The remaining notes are on the crystal's structure and ground state.", "Another structure of this formula, one built by analogy in space group Ccce, lies 14 meV per atom below the crystal.", "The magnetic order is undecided, since the lowest states are too close to rank with confidence.", "The Co ions lie on a symmetry axis and, by a rough count from the net moment, may have their d level partly filled, and no run started from a Jahn–Teller distortion that alternates from ion to ion. So r²SCAN+U could have missed a gap that needs such a distortion, or an order of the orbitals or charges.", "The crystal comes out as a metal with its U, which suits insulators: a U favours moments, and an order of charges or orbitals that would open a gap can be missed."]}, "run_times": {"this_property": ["r²SCAN+U single point with independent-particle optics (12 atoms, 784 k-points, 392-point k-mesh for the optics, 131 bands, k·p interpolation between the k-points, spin-polarised): 54 s on 16 vCPUs (AMD EPYC)."]}}